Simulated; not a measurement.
{"formula": "CaEuFeNbO6", "space_group": "F-43m", "property": "Bader charges", "method": {"name": "r²SCAN+U (U = 2.5 eV on Fe), with Bader's analysis of the density", "program": "our DFT code", "known_error": "In our tests on over 100 crystals, our DFT code's and VASP's mean charges of an element differed by 0.01 e in the median, and by about 0.3 e at most, in perchlorates, where our DFT code's match a calculation with all the electrons."}, "notes": ["A Bader charge is not an oxidation state: in a salt it's usually smaller, and in an alloy it also counts how the atoms share the space.", "Our own script averages the atoms' charges, and gives any maximum of the density on a bond between two like atoms of a non-metal or metalloid to those atoms.", "Electrons between the atoms, as in an electride, count as an atom's unless the density has a maximum there.", "The remaining notes are on the crystal's structure and ground state.", "r²SCAN can make the volume of a compound of divalent Eu 5% too small.", "r²SCAN+U can choose the wrong magnetic order, or give one to a crystal that really has none."], "caution": "The crystal's structure or ground state is in some doubt; see the notes after the results.", "values": {"mean_charges_e": {"Ca": 1.66, "Eu": 1.74, "Fe": 1.92, "Nb": 2.82, "O": -1.36}, "mean_basin_volumes_Å3": {"Ca": 12.9, "Eu": 17.1, "Fe": 7.1, "Nb": 8.5, "O": 13.0}}, "structure": {"cell": {"a": 7.903}, "sites": [["Ca", "4a", 0, 0, 0], ["Eu", "4b", 0.5, 0.5, 0.5], ["Fe", "4c", 0.25, 0.25, 0.25], ["Nb", "4d", 0.75, 0.75, 0.75], ["O", "24g", 0.5012, 0.25, 0.25]], "relaxed_in": "r²SCAN+U (U = 2.5 eV on Fe)", "starting_structure": "a calculated one from the Alexandria database"}, "ground_state": {"method": "r²SCAN+U", "program": "our DFT code", "energy_above_hull_meV_per_atom": 89, "magnetic_order": "ferrimagnetic"}, "notes_on_the_results": {"notes": ["The remaining notes are on the crystal's structure and ground state.", "r²SCAN puts europium's filled 4f states too high, which often closes a gap, and then makes its magnetic order unreliable. In that functional the crystal's electrons nearly fill whole bands, so the real one may well be a semiconductor."]}, "run_times": {"this_property": ["Our DFT code, r²SCAN+U single point with Bader charges (10 atoms, 9×9×9 k-mesh, spin-polarised): 1.9 min on 4 vCPUs (Intel Xeon)."]}}